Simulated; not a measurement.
{"guest": "Cl", "face": "Rh(211)", "about": "Cl in place of Rh, from the face inwards. That bears on whether it gathers at the face of a growing film of Rh, or is buried in it. The face was cut from the crystal with a = 3.81 Å. It has (111) terraces three atoms wide, between (100) steps. In r²SCAN+rVV10 a thinner clean slab has a lower magnetic state, which isn't used.", "method": "Plane-wave PAW DFT in VASP 6.6.1, with its usual datasets at 450 eV. rev-vdW-DF2 made the structures, from the proposals of the learned potential PET-MAD. RPBE, BEEF-vdW and r²SCAN+rVV10 are single points on those, with all lengths scaled to each one's own lattice. The face is an ideal one, in a small cell with no other defect, and energies are electronic unless they say otherwise. The slab is Rh56, 10.0 Å thick with its lowest 16 atoms held, in a cell of 0.71 nm² by 23.6 Å. Its k-mesh is 3×3 for structures and 4×4 shifted for energies, which are extrapolated from a Gaussian smearing of 0.2 eV, and have a dipole correction. The slab's runs have no spin, and each state was tested for a magnet from one start in rev-vdW-DF2. Against rev-vdW-DF2's, lengths are +1.2% in RPBE, +1.2% in BEEF-vdW, -0.3% in r²SCAN+rVV10. The guest is counted from HCl less ½ H2, in the gas, and the atom that it replaces from solid Rh.", "search": "One Rh atom was replaced in each of 4 of its planes. At each site, PET-MAD relaxed 32 starts up to 1.5 Å off the site, and DFT the lowest one or two that stayed within 2.4 Å of it and left the other atoms on theirs. Any structure in which whole planes of the film had slid was set aside, even if lower, since these values are for the unfaulted film. The guest may be lower between the atoms, on top of the face, or where a neighbour has filled the site, none of which is sought here, and nor is any barrier.", "known_errors": ["Our check against measurements, mostly quoted ones, had only lone atoms in pure metals, with no halogen and only two on a lattice site. It added the interstitials' zero-point energies. For the deepest H's energy against the enthalpy of solution in the bulk, in 14 cases (H), rev-vdW-DF2 was off by a mean 0.11 eV (24% of their mean size), and by 21% in the changes between them, which met our mark. The first figure is 42% in RPBE, 52% in BEEF-vdW and 23% in r²SCAN+rVV10. For the face's state against the deepest, beside the enthalpy of segregation, in 15 cases (C, S, Si and H), rev-vdW-DF2 was off by a mean 0.29 eV (23% of their mean size), and by 56% in the changes between them, which missed our mark. The first figure is 25% in RPBE, 25% in BEEF-vdW and 30% in r²SCAN+rVV10. Those on a lattice site were off by 0.70 eV (50%) and 0.75 eV (79%), against measurements that we had marked beforehand as weak.", "In random samples, the differences between a case's states and tops moved by a mean 0.01 eV (1% of their mean size) and at most 0.10 eV, in 174 cases, with two more k-points each way in rev-vdW-DF2. Lone atoms' formation energies then moved by a mean 0.01 eV (1% of their mean size) and at most 0.14 eV, in 171 cases. The Bader charges' grid wasn't tested.", "Our DFT code, a second code with its own datasets, differed on the energies between states and tops by a mean 0.02 eV (1% of their mean size) and at most 0.14 eV, in 122 cases, and in r²SCAN+rVV10 by a mean 0.02 eV (1% of their mean size) and at most 0.15 eV, in 122 cases. It didn't repeat the formation energies.", "On lattice sites, a larger slab moved those differences in rev-vdW-DF2 by a mean 0.11 eV (13% of their mean size) and at most 0.53 eV, in 18 cases, and the formation energies by a mean 0.09 eV (5% of their mean size) and at most 0.59 eV, in 20 cases.", "Between the atoms, a larger slab moved those differences in rev-vdW-DF2 by a mean 0.08 eV (4% of their mean size) and at most 0.37 eV, in 9 cases, and the formation energies by a mean 0.05 eV (4% of their mean size) and at most 0.20 eV, in 9 cases.", "With three times the starts, on the same potential, 1 of 119 states and 1 of 15 tops were new or over 0.05 eV lower."], "sites": [{"site_under_the_outermost_atoms_Å": 0.0, "the_guest_lies": "beside or over the vacancy, rather than in it", "formation_energy_eV": {"rev-vdW-DF2": -1.18, "RPBE": -0.75, "BEEF-vdW": -1.01, "r²SCAN+rVV10": -1.34, "range": "0.59 eV, 55% of their mean size", "signs": "agree"}, "energy_over_that_at_4.5_Å_eV": {"rev-vdW-DF2": -4.62, "RPBE": -4.72, "BEEF-vdW": -4.55, "r²SCAN+rVV10": -4.95, "range": "0.40 eV, 8% of their mean size", "signs": "agree"}, "in_rev-vdW-DF2": {"move_off_the_site_Å": 2.27, "height_over_the_clean_face's_outermost_atoms_Å": 1.22, "nearest_neighbours_Å": {"Rh": [2.36, 2.37]}, "bader_charge_e": -0.4, "largest_move_of_a_film_atom_Å": 0.11, "it_and_its_neighbours_Å": "Cl 0.00 0.00 1.22; Rh -1.04 -0.93 -0.69; Rh 0.70 1.21 -0.69"}}, {"site_under_the_outermost_atoms_Å": 0.7, "the_guest_lies": "beside or over the vacancy, rather than in it", "formation_energy_eV": {"rev-vdW-DF2": -0.01, "RPBE": 0.4, "BEEF-vdW": 0.06, "r²SCAN+rVV10": -0.1, "range": "0.50 eV, 351% of their mean size", "signs": "differ"}, "energy_over_that_at_4.5_Å_eV": {"rev-vdW-DF2": -3.45, "RPBE": -3.57, "BEEF-vdW": -3.47, "r²SCAN+rVV10": -3.72, "range": "0.27 eV, 8% of their mean size", "signs": "agree"}, "in_rev-vdW-DF2": {"move_off_the_site_Å": 2.38, "height_over_the_clean_face's_outermost_atoms_Å": 0.79, "nearest_neighbours_Å": {"Rh": [2.36, 2.38]}, "bader_charge_e": -0.39, "largest_move_of_a_film_atom_Å": 0.1, "it_and_its_neighbours_Å": "Cl 0.00 0.00 0.79; Rh 1.83 0.22 -0.69; Rh -0.76 0.56 -1.40"}}, {"site_under_the_outermost_atoms_Å": 2.2, "the_guest_lies": "beside or over the vacancy, rather than in it", "formation_energy_eV": {"rev-vdW-DF2": 2.92, "RPBE": 3.37, "BEEF-vdW": 3.04, "r²SCAN+rVV10": 2.99, "range": "0.45 eV, 15% of their mean size", "signs": "agree"}, "energy_over_that_at_4.5_Å_eV": {"rev-vdW-DF2": -0.52, "RPBE": -0.6, "BEEF-vdW": -0.49, "r²SCAN+rVV10": -0.63, "range": "0.14 eV, 25% of their mean size", "signs": "agree"}, "in_rev-vdW-DF2": {"move_off_the_site_Å": 0.95, "height_over_the_clean_face's_outermost_atoms_Å": -1.36, "nearest_neighbours_Å": {"Rh": [2.23, 2.23, 2.32, 2.32]}, "bader_charge_e": -0.31, "largest_move_of_a_film_atom_Å": 0.27, "it_and_its_neighbours_Å": "Cl 0.00 0.00 -1.36; Rh -1.39 -0.81 0.19; Rh 0.52 1.52 0.19; Rh 0.55 -2.25 -1.42; Rh 2.32 -0.09 -1.42"}}, {"site_under_the_outermost_atoms_Å": 4.5, "the_guest_lies": "in the site", "formation_energy_eV": {"rev-vdW-DF2": 3.44, "RPBE": 3.97, "BEEF-vdW": 3.53, "r²SCAN+rVV10": 3.62, "range": "0.53 eV, 15% of their mean size", "signs": "agree"}, "in_rev-vdW-DF2": {"move_off_the_site_Å": 0.51, "height_over_the_clean_face's_outermost_atoms_Å": -4.06, "nearest_neighbours_Å": {"Rh": [2.36, 2.36, 2.53, 2.53, 2.65, 2.81, 2.81]}, "bader_charge_e": -0.34, "largest_move_of_a_film_atom_Å": 0.09, "it_and_its_neighbours_Å": "Cl 0.00 0.00 -4.06; Rh 0.79 1.17 -2.16; Rh -0.99 -1.01 -2.16; Rh 2.49 -0.26 -3.74; Rh 0.76 -2.39 -3.74; Rh -1.87 1.52 -2.97; Rh 1.62 2.23 -4.56; Rh -1.86 -2.04 -4.56"}}], "doubts": ["Some of these results are doubtful; see the notes after them."], "notes_on_the_results": {"doubts": ["The state at 0.7 Å isn't the lowest that was found. A structure with the guest over 2.4 Å from the site lies 0.55 eV lower, in rev-vdW-DF2 on the structures' mesh, and such structures weren't sought for themselves.", "The state at 2.2 Å isn't the lowest that was found. A structure with the guest over 2.4 Å from the site lies 2.96 eV lower, in rev-vdW-DF2 on the structures' mesh, and such structures weren't sought for themselves."]}, "run_times": ["rev-vdW-DF2 single points on a crystal at several volumes in VASP (1 atoms): 361 s on 16 vCPUs (AMD EPYC).", "RPBE single points on a crystal at several volumes in VASP (1 atoms): 28 s on 16 vCPUs (Intel Xeon).", "BEEF-vdW single points on a crystal at several volumes in VASP (1 atoms): 242 s on 16 vCPUs (Intel Xeon).", "r²SCAN+rVV10 single points on a crystal at several volumes in VASP (1 atoms): 82 s on 16 vCPUs (AMD EPYC).", "a search with the learned potential PET-MAD, 5 runs (56 atoms): 65 to 117 s each on 16 vCPUs (AMD EPYC, Intel Xeon).", "rev-vdW-DF2 relaxation of a slab in VASP, with the learned potential PET-MAD choosing the steps, 11 runs (56 atoms): 964 to 4,970 s each on 16 vCPUs (AMD EPYC).", "rev-vdW-DF2 single point on a slab in VASP, with Bader's charges by critic2, 7 runs (56 atoms): 820 to 1,316 s each on 16 vCPUs (AMD EPYC, Intel Xeon).", "RPBE, BEEF-vdW and r²SCAN+rVV10 single points on a slab in VASP, 5 runs (56 atoms): 3,254 to 7,492 s each on 16 vCPUs (AMD EPYC, Intel Xeon).", "rev-vdW-DF2 test for spin in VASP, 5 runs (56 atoms): 3,114 to 11,289 s each on 16 vCPUs (AMD EPYC, Intel Xeon).", "rev-vdW-DF2 relaxation of a molecule, and its single points in four functionals, in VASP, 2 runs (2 atoms): 132 to 182 s each on 16 vCPUs (AMD EPYC)."]}